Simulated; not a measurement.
{"material": "amorphous SiO₂/largely crystalline HfO₂ with an oxide layer of 75% Zr and 25% Ga", "family": "dipole layers between amorphous silica and largely crystalline hafnia", "design": {"dopant": "Ga", "codopant": "Zr", "share": 75}, "added_cations_1e14_per_cm2": {"Ga": 1.81, "Zr": 5.44}, "method": "Learned potentials made this structure. NEP89 quenched the two films, and PET-MAD relaxed them, and then, with every mass set to 25 u, melted the middle of the stack at 5000 K, held it at 3200 K for 4.5 ps, cooled it to 1400 K in 9 ps and then to 100 K, and relaxed it. r²SCAN at 500 eV (PAW, Γ point, dipole correction) then relaxed it for up to 12 steps, towards 0.12 eV/Å. Atoms tagged 0 stayed where the potentials put them, and those tagged 2 moved as one body. The undoped stacks' and crystalline oxides' values were calculated beforehand in the DFT code, with the same PAW files. A threshold shift is the vacuum step of a blank, which is the same stack with a layer of HfO₂, less this stack's.", "check_against_measurements": "This method missed its check: for six elements, differences between mean shifts were 0.32 V off, where 0.25 was allowed and predicting no change gives 0.44. That supports a large change's direction, and not its size. The other quantities are unchecked. No measured shift was compared for Ga. No measured shift was compared for Zr.", "limits": "There is no silicon channel, gate metal or fixed charge, and the layer was put at the interface by hand. The potentials have no explicit long-range electrostatics. PET-MAD's energies favour large dipoles more than r²SCAN's do, so it probably exaggerates differences between layers. The slab's free faces can set its gap. The melt's height is fixed by an assumed volume for each oxide, which the added thickness mostly repeats.", "note": "This is one small glass. Its step scatters from glass to glass by 0.6 to 1.2 V, depending on the layer, so only the mean of many is a prediction. A state's shares are as the DFT code divides it among the atoms, and another division would give other shares.", "zero_of_the_shifts": "The blank only adds HfO₂ to HfO₂, which should shift nothing, yet its vacuum step lies 0.26 ± 0.05 V from that of the stack with no layer, for an unknown cause. So the zero of these shifts is unsure by about that much, and those from the blank were mostly more negative than the measured ones. This layer's mean shift is negative from the blank and positive from the stack with no layer, so the calculation doesn't show which way it moves a threshold.", "threshold_shift_of_all_cells_V": {"mean": -0.152, "standard_error": 0.068, "cells": 128, "mean_from_the_stack_with_no_layer": 0.113}, "r2SCAN": {"vacuum_step_hafnia_less_silica_eV": -1.428, "slab_gap_eV": 4.187, "highest_filled_state_shares": {"O": 0.96, "Si": 0.02, "Hf": 0.01, "Ga": 0.0, "Zr": 0.01}, "lowest_empty_state_shares": {"O": 0.31, "Si": 0.01, "Hf": 0.03, "Ga": 0.0, "Zr": 0.65}, "threshold_shift_V": -0.575, "largest_force_left_eV_per_angstrom": 0.036, "dopants": {"Ga": {"effective_coordination_number": 4.38, "oxygen_bond_angstrom": 1.895, "share_of_its_oxygens_on_Si": 0.78, "share_of_its_oxygens_on_Hf": 0.22}, "Zr": {"effective_coordination_number": 5.08, "oxygen_bond_angstrom": 2.082, "share_of_its_oxygens_on_Si": 0.52, "share_of_its_oxygens_on_Hf": 0.44}}, "Si_O_Si_bridges": 37, "oxygens_on_one_Si": 23, "O_O_bonds": 0}, "structure_from_the_learned_potentials": {"cell_angstrom": [10.5, 10.5, 30.0], "elements": "O O Si O Si Si Si O O O O Si O O O O O O O Si O Si O Si O Si Si O O Si O Si O O O O O Si O O Si O Si Si O O Si O O O O Si Si O O O Si O Si O O O O O O O O Si O Si Si O Hf O O Hf O Hf O O Hf O Hf O O O O O Hf Hf O O Hf O O O O Hf O O Hf O O O O O O O Hf Hf O O O O Hf O Hf O Hf Hf O O Hf Hf Hf O O Hf O O Hf O Hf O O O O Hf O Hf O O O O O O Ga O Ga O O Zr O O O Zr Zr Zr O O Zr Zr O O O O O", "tags": "01110001101101101001010101101101101111000100010111111011000110001001110122111111122221211221121121211211112212212122222112221121222221112211212111111111111111111111111", "positions_angstrom": [[1.367, 3.552, 9.387], [7.198, 3.744, 11.004], [6.809, 4.963, 9.96], [6.864, 4.62, 15.353], [2.68, 0.043, 7.592], [1.785, 3.06, 7.891], [7.221, 2.867, 6.276], [2.809, 9.054, 13.942], [9.128, 10.183, 11.291], [1.906, 1.447, 7.824], [6.817, 8.787, 11.569], [6.441, 7.242, 12.016], [5.672, 4.278, 8.979], [3.765, 4.831, 14.231], [5.209, 7.334, 13.027], [3.459, 10.0, 8.938], [0.445, 1.567, 13.245], [0.466, 3.497, 6.966], [2.461, 7.602, 8.918], [5.781, 1.255, 14.216], [6.526, 1.433, 5.875], [2.586, 7.615, 14.686], [8.234, 2.994, 7.628], [7.534, 10.062, 10.88], [9.153, 5.465, 6.898], [8.223, 4.109, 15.999], [7.15, 2.44, 11.966], [6.089, 9.77, 7.109], [6.95, 1.024, 11.187], [2.676, 9.4, 12.327], [8.081, 5.749, 9.217], [10.364, 9.102, 11.152], [1.062, 9.413, 12.159], [5.876, 3.805, 6.489], [7.313, 0.949, 14.829], [9.774, 7.681, 11.647], [6.137, 6.166, 10.837], [1.448, 3.834, 10.975], [10.291, 7.312, 8.211], [7.688, 7.738, 7.686], [4.943, 3.433, 7.8], [6.536, 9.725, 19.471], [8.811, 6.591, 8.019], [9.366, 3.856, 6.746], [3.839, 0.305, 6.444], [3.512, 8.639, 11.121], [5.399, 0.698, 6.841], [2.161, 2.572, 11.672], [1.162, 4.515, 13.883], [5.093, 1.875, 15.595], [2.296, 6.775, 13.335], [2.527, 5.186, 13.206], [9.098, 7.554, 13.158], [5.242, 8.067, 8.899], [10.431, 4.029, 11.488], [2.678, 2.164, 14.392], [3.756, 8.474, 9.47], [8.5, 3.417, 5.356], [6.584, 8.789, 8.276], [3.01, 0.462, 12.397], [2.472, 4.982, 11.58], [1.533, 9.385, 7.296], [3.312, 3.668, 7.589], [7.314, 9.8, 9.325], [7.67, 7.369, 18.673], [0.505, 9.265, 9.688], [5.182, 1.82, 8.031], [5.233, 0.269, 19.947], [7.733, 6.75, 12.85], [2.088, 1.651, 12.977], [1.046, 8.33, 8.474], [9.852, 6.611, 14.197], [8.516, 9.611, 23.109], [5.018, 0.547, 24.636], [6.626, 7.744, 15.353], [5.185, 5.683, 15.551], [1.534, 1.545, 20.524], [4.796, 5.181, 18.854], [8.611, 9.267, 20.957], [4.763, 9.44, 20.957], [10.237, 2.632, 20.506], [10.264, 5.479, 22.828], [1.512, 4.36, 23.113], [3.266, 0.223, 22.825], [3.265, 5.47, 22.818], [6.81, 4.451, 19.01], [10.266, 0.228, 22.817], [8.19, 2.747, 16.913], [1.521, 5.237, 19.439], [6.766, 6.946, 24.21], [1.514, 0.545, 24.638], [6.196, 1.583, 18.862], [3.374, 2.506, 20.575], [1.512, 2.987, 24.587], [8.543, 2.296, 12.819], [8.004, 10.127, 17.367], [5.011, 2.989, 24.591], [8.646, 5.468, 19.153], [3.264, 2.945, 22.631], [5.46, 9.952, 16.873], [6.783, 2.916, 20.462], [8.513, 5.799, 24.644], [3.138, 3.751, 19.024], [1.431, 4.031, 21.029], [1.569, 6.747, 20.866], [1.332, 3.928, 16.522], [10.265, 8.202, 22.63], [6.765, 8.2, 22.627], [6.889, 7.905, 20.54], [10.266, 6.949, 24.216], [5.016, 5.797, 24.632], [3.118, 6.314, 18.946], [10.266, 2.952, 22.63], [8.574, 4.071, 20.89], [3.266, 6.944, 24.206], [3.266, 8.196, 22.622], [10.267, 1.695, 24.211], [6.767, 0.228, 22.82], [6.766, 1.693, 24.215], [1.696, 0.004, 19.112], [9.027, 5.272, 16.88], [8.517, 0.546, 24.637], [1.515, 9.61, 23.109], [3.266, 1.694, 24.215], [10.381, 7.905, 20.528], [5.201, 6.865, 20.235], [8.515, 8.241, 24.583], [3.26, 7.91, 20.379], [5.015, 8.238, 24.58], [8.518, 2.987, 24.585], [5.015, 4.356, 23.112], [6.766, 5.475, 22.821], [8.516, 4.362, 23.115], [3.735, 0.783, 19.364], [8.426, 1.552, 20.498], [8.579, 6.7, 20.82], [1.518, 8.239, 24.582], [5.017, 9.61, 23.109], [5.28, 10.304, 13.764], [8.683, 10.414, 19.256], [1.518, 5.798, 24.639], [2.826, 8.941, 18.78], [6.76, 2.948, 22.634], [10.309, 3.885, 18.905], [5.919, 2.389, 13.054], [5.498, 6.519, 17.42], [5.282, 8.61, 14.36], [9.026, 9.071, 13.79], [10.13, 3.386, 13.15], [9.461, 3.806, 14.918], [10.049, 0.964, 15.709], [6.617, 1.077, 16.924], [4.982, 4.043, 20.848], [4.058, 7.488, 15.365], [5.27, 1.493, 21.08], [3.106, 2.813, 16.198], [0.021, 2.344, 17.045], [6.572, 8.344, 17.202], [1.548, 9.344, 20.969], [10.208, 1.281, 18.753], [0.27, 5.563, 15.544], [9.21, 0.538, 14.028], [1.937, 1.486, 17.316], [1.534, 7.111, 15.799], [10.381, 9.309, 19.037], [10.443, 6.465, 18.974], [4.391, 4.328, 16.852]]}, "structure_after_r2SCAN": {"cell_angstrom": [10.5, 10.5, 30.0], "elements": "O O Si O Si Si Si O O O O Si O O O O O O O Si O Si O Si O Si Si O O Si O Si O O O O O Si O O Si O Si Si O O Si O O O O Si Si O O O Si O Si O O O O O O O O Si O Si Si O Hf O O Hf O Hf O O Hf O Hf O O O O O Hf Hf O O Hf O O O O Hf O O Hf O O O O O O O Hf Hf O O O O Hf O Hf O Hf Hf O O Hf Hf Hf O O Hf O O Hf O Hf O O O O Hf O Hf O O O O O O Ga O Ga O O Zr O O O Zr Zr Zr O O Zr Zr O O O O O", "tags": "01110001101101101001010101101101101111000100010111111011000110001001110122111111122221211221121121211211112212212122222112221121222221112211212111111111111111111111111", "positions_angstrom": [[1.367, 3.552, 9.387], [7.284, 3.719, 10.934], [6.82, 4.95, 9.946], [7.234, 4.378, 15.011], [2.68, 0.043, 7.592], [1.785, 3.06, 7.891], [7.221, 2.867, 6.276], [2.937, 9.091, 13.967], [9.202, 10.082, 11.344], [1.906, 1.447, 7.824], [6.939, 8.708, 11.538], [6.563, 7.178, 11.989], [5.672, 4.278, 8.979], [4.232, 4.875, 13.751], [5.424, 7.3, 13.093], [3.459, 10.0, 8.938], [0.677, 1.561, 13.05], [0.466, 3.497, 6.966], [2.461, 7.602, 8.918], [5.994, 1.112, 14.019], [6.526, 1.433, 5.875], [2.834, 7.598, 14.64], [8.234, 2.994, 7.628], [7.605, 10.005, 10.871], [9.153, 5.465, 6.898], [8.532, 3.829, 15.744], [7.294, 2.413, 11.882], [6.089, 9.77, 7.109], [7.061, 0.98, 11.15], [2.778, 9.399, 12.344], [8.081, 5.749, 9.217], [10.47, 9.018, 11.171], [1.135, 9.415, 12.199], [5.876, 3.805, 6.489], [7.576, 0.727, 14.472], [9.991, 7.542, 11.587], [6.124, 6.129, 10.827], [1.618, 3.93, 10.932], [10.291, 7.312, 8.211], [7.688, 7.738, 7.686], [4.943, 3.433, 7.8], [6.923, 9.259, 18.998], [8.811, 6.591, 8.019], [9.366, 3.856, 6.746], [3.839, 0.305, 6.444], [3.557, 8.614, 11.118], [5.399, 0.698, 6.841], [2.441, 2.737, 11.662], [1.598, 4.534, 13.827], [5.428, 1.624, 15.493], [2.566, 6.835, 13.239], [2.848, 5.263, 13.006], [9.278, 7.329, 13.077], [5.242, 8.067, 8.899], [10.625, 4.143, 11.504], [2.922, 2.126, 14.332], [3.756, 8.474, 9.47], [8.5, 3.417, 5.356], [6.584, 8.789, 8.276], [3.12, 0.461, 12.266], [2.618, 5.144, 11.378], [1.533, 9.385, 7.296], [3.312, 3.668, 7.589], [7.314, 9.8, 9.325], [8.215, 7.021, 18.344], [0.505, 9.265, 9.688], [5.182, 1.82, 8.031], [5.658, -0.202, 19.569], [7.912, 6.576, 12.646], [2.322, 1.709, 12.887], [1.046, 8.33, 8.474], [10.001, 6.348, 14.106], [8.985, 9.118, 22.709], [5.487, 0.053, 24.236], [6.979, 7.367, 15.051], [5.613, 5.628, 15.077], [1.976, 1.06, 20.126], [5.296, 4.806, 18.407], [9.04, 8.815, 20.566], [5.241, 8.962, 20.572], [10.667, 2.136, 20.137], [10.733, 4.986, 22.428], [1.981, 3.866, 22.713], [3.735, -0.27, 22.425], [3.734, 4.977, 22.418], [7.252, 4.026, 18.659], [10.735, -0.265, 22.417], [8.467, 2.428, 16.595], [1.962, 4.74, 18.93], [7.235, 6.453, 23.81], [1.983, 0.052, 24.238], [6.624, 1.154, 18.502], [3.819, 2.055, 20.16], [1.98, 2.494, 24.187], [8.727, 2.235, 12.648], [8.443, 9.767, 16.99], [5.48, 2.495, 24.191], [9.082, 5.005, 18.831], [3.733, 2.451, 22.231], [5.947, 9.535, 16.239], [7.213, 2.455, 20.094], [8.982, 5.305, 24.244], [3.695, 3.196, 18.472], [1.972, 3.54, 20.552], [1.999, 6.257, 20.418], [1.73, 3.801, 16.534], [10.734, 7.708, 22.23], [7.234, 7.707, 22.227], [7.333, 7.464, 20.164], [10.735, 6.456, 23.816], [5.484, 5.304, 24.232], [3.573, 5.826, 18.574], [10.735, 2.459, 22.23], [9.014, 3.587, 20.538], [3.735, 6.45, 23.806], [3.734, 7.703, 22.222], [10.736, 1.202, 23.811], [7.236, -0.266, 22.42], [7.235, 1.2, 23.815], [2.13, -0.464, 18.717], [9.296, 4.964, 16.669], [8.986, 0.052, 24.237], [1.984, 9.117, 22.709], [3.735, 1.2, 23.815], [10.832, 7.422, 20.124], [5.663, 6.41, 19.857], [8.984, 7.747, 24.183], [3.693, 7.421, 19.985], [5.484, 7.745, 24.18], [8.986, 2.494, 24.185], [5.484, 3.862, 22.712], [7.235, 4.982, 22.421], [8.985, 3.869, 22.715], [4.181, 0.31, 18.968], [8.848, 1.076, 20.137], [9.025, 6.237, 20.478], [1.986, 7.746, 24.182], [5.486, 9.116, 22.709], [5.419, 10.208, 13.532], [9.132, 9.963, 18.876], [1.986, 5.304, 24.239], [3.279, 8.478, 18.397], [7.229, 2.455, 22.234], [10.651, 3.41, 18.566], [6.079, 2.359, 12.983], [5.993, 6.24, 17.11], [5.531, 8.638, 14.472], [9.211, 8.842, 13.716], [10.276, 3.263, 12.998], [9.891, 3.538, 14.8], [10.347, 0.69, 15.417], [7.086, 0.739, 16.579], [5.404, 3.563, 20.454], [4.293, 7.394, 15.321], [5.707, 1.012, 20.708], [3.539, 2.627, 16.159], [0.438, 2.036, 16.749], [7.106, 7.954, 16.887], [2.01, 8.855, 20.57], [10.589, 0.847, 18.379], [0.626, 5.406, 15.413], [9.496, 0.322, 13.74], [2.278, 1.172, 17.056], [1.734, 7.05, 15.691], [10.829, 8.863, 18.652], [10.885, 5.992, 18.559], [4.774, 4.224, 16.408]]}, "run_times": ["melt and quench of 2 cells with the learned potential PET-MAD, 64 runs (167 atoms): 3,161 to 8,061 s each on 4 vCPUs (AMD EPYC).", "r²SCAN relaxation, 128 runs (167 atoms): 102 to 1,540 s each on 16 vCPUs (AMD EPYC, Intel Xeon).", "HSE06 single point, 4 runs (167 atoms): 429 to 644 s each on 16 vCPUs (AMD EPYC)."]}